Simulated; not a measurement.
{"subject": "Diffusion of one Sb adatom at an A step (with a square microfacet) of Zr(0001)", "series": ["Adatoms at an A step (with a square microfacet) of Zr(0001), in which the adatom changes", "Sb adatoms at an A step (with a square microfacet) of metals' close-packed faces, in which the substrate's metal changes"], "substrate": "The cell has Zr₁₀₈ and one adatom, in 9.55 × 22.64 Å at 90°, and is 26.0 Å high. It was cut from the hcp crystal (a = 3.185 Å in PBEsol, and r²SCAN+rVV10's c/a of 1.589), with close-packed rows along x, and its lowest 54 atoms are held. The slab is the vicinal (1 0 -1 8) face, whose straight steps have no kinks and lie only four or five rows apart. The clean slab was relaxed in each semilocal method, also from one random shake, which found nothing lower by over 0.02 eV. No other reconstruction was tried, whatever the real face does.", "method": {"PBEsol": "Plane-wave PAW in the DFT code, with a cutoff of 420 eV (the middle of a smooth one), 3 × 2 k-points shifted off Γ, Gaussian smearing of 0.15 eV extrapolated to zero, and a dipole correction. Sites and saddles were run without spin, unless a test of each found a lower magnetic state. Each site and saddle is converged to 0.03 eV/Å on DFT's own forces, and each saddle's DFT curvature along its path is negative or nearly zero, unless a doubt says otherwise. Forces had an SCF tolerance of 1e-6 eV an atom, which is looser than the default. Each energy had the default, and the program's search for lower electronic states. In a magnetic slab that search keeps the order of the slab's moments.", "r²SCAN+rVV10": "Converged in the same way at its own lattice constant (+1.5%), with a cutoff of 450 eV. Its points began at PBEsol's, and it had no search of its own for other sites or paths.", "RPBE": "Converged in the same way at its own lattice constant (+2.4%), with a cutoff of 420 eV. Its points began at PBEsol's, and it had no search of its own for other sites or paths.", "search": "The learned potential PET-MAD-S v1.6.0 and then PET-OMAD-S v1.0.0, corrected to this case's 61 PBEsol points, proposed the structures. From 21 unlike places it found 7 sites and traced 5 paths between sites, and 2 exchanges with one surface atom, of which DFT followed the lowest if it came within about 0.6 eV of the hops. Every energy here is DFT's, but which sites a saddle joins, and the stability of each point in other directions, rest on that corrected potential.", "left_out": "The energies have no zero-point or thermal part, and no spin–orbit coupling. The cell is neutral, and the surface has no defects but those named."}, "known_errors": ["Against 5 measured barriers along steps, r²SCAN+rVV10's median error is 35% (0.27 eV), and against 10 measured Ehrlich–Schwoebel barriers it is 0.15 eV (120% of their mean size), with 0.68 eV the worst. PBEsol's are 39% and 136%, and RPBE's 30% and 98%. Always guessing the median measured value would err by 18% and 0.05 eV (44%), so both miss our marks. It was noticed afterwards that one measured descent probably counts from a trap at the step's brink. Counted so, r²SCAN+rVV10's median error falls to 0.10 eV (85%), which still misses. Real steps have kinks, at which descent can be easier. On flat faces, mostly of metals, r²SCAN+rVV10's barriers have a median error of 26% against 87 measurements, which misses our mark of 20%.", "Against 26 measured adsorption energies of metal atoms, nearly all on metals, r²SCAN+rVV10's median error is 26% (0.53 eV; always guessing the measured median gives 15%), and it binds too strongly in 21. That misses our mark of 10%.", "A harder search from other starts, begun on another potential, was made for 7 random cases of this sort (1 slower one had not ended, and may do worse). It changed none of 27 barriers by over 0.03 eV, and 1 more had a value in only one of the searches. Rearranged structures are only met by chance, and it met one over 0.1 eV below the usual search's lowest in none of those cases.", "In 4 random cases at steps, one more layer with a finer k-mesh and more vacuum changed barriers by a mean of 0.02 eV (4% of their mean size) and at most 0.05 eV, and adsorption energies by a mean of 0.01 eV (1% or less of their mean size) and at most 0.01 eV. It changed one case's Ehrlich–Schwoebel barriers by more, from +0.09 to -0.06 eV by a hop, and from -0.07 to -0.16 by exchange. Wider terraces weren't tried. "], "meanings": "An adsorption energy is from the clean slab and the free atom, and is negative where the atom binds. The terrace's hop runs along the step, between the first and second rows behind the edge's own. A barrier for descending counts from the lowest site at the brink, or from the terrace's if the brink has none. An Ehrlich–Schwoebel barrier is the descent's saddle less that of the terrace's hop. In an exchange the adatom takes the place of an atom of the edge, and pushes it out to the step's foot. Exchange on the terrace and along the foot isn't covered, though on some (100) faces it is the terrace's easier move.", "doubts": ["Some of these results are doubtful; see the notes after them."], "energies_eV": {"barrier for hopping on the terrace": {"PBEsol": 0.123, "r²SCAN+rVV10": 0.109, "RPBE": 0.037}, "barrier for hopping along the step's foot": {"PBEsol": 0.29, "r²SCAN+rVV10": 0.243, "RPBE": 0.274}, "barrier for descending by a hop": {"PBEsol": 1.154, "r²SCAN+rVV10": 1.081, "RPBE": 0.919}, "Ehrlich–Schwoebel barrier, by a hop": {"PBEsol": 0.965, "r²SCAN+rVV10": 0.94, "RPBE": 0.862}, "barrier for descending by exchange": {"PBEsol": 0.024, "r²SCAN+rVV10": 0.077, "RPBE": 0.153}, "Ehrlich–Schwoebel barrier, by exchange": {"PBEsol": -0.165, "r²SCAN+rVV10": -0.064, "RPBE": 0.096}, "energy at the step's foot, from the terrace": {"PBEsol": -0.663, "r²SCAN+rVV10": -0.676, "RPBE": -0.57}, "adsorption energy at the step's foot": {"PBEsol": -5.462, "r²SCAN+rVV10": -5.332, "RPBE": -4.552}}, "agreement_between_methods": ["The barrier for hopping along the step's foot spans 0.047 eV among these 3 methods, or 17% of their mean size.", "They disagree on the sign of the Ehrlich–Schwoebel barrier, by exchange.", "The adsorption energy at the step's foot spans 0.910 eV among these 3 methods, or 18% of their mean size.", "Of descent by a hop and descent by exchange, descent by exchange is lower in PBEsol, r²SCAN+rVV10 and RPBE."], "rates_per_second": {"about": "At 25, 100, 250 and 400 °C, for crossing one copy of that saddle from the site that its barrier counts from, by transition-state theory with no tunnelling or recrossing. Every method takes PBEsol's prefactors, which treat the adatom alone, on a held slab, as a quantum harmonic oscillator. The prefactors haven't been checked against measurements, and an error of 0.1 eV in a barrier changes a rate 49-fold at 25 °C and 5.6-fold at 400 °C.", "hopping on the terrace": {"prefactor": "2.0e12, 2.0e12, 2.0e12, 2.0e12 (from vibrations of 1.6, 2.8 and 3.9 THz at the site, and 2.2 and 4.1 THz across the saddle)", "note": "The barrier is under 3 kT from 25 °C in RPBE, and from 250 °C in PBEsol and r²SCAN+rVV10. The motion is then no longer by separate hops, and the rate is only a scale.", "PBEsol": "1.7e10, 4.4e10, 1.3e11, 2.4e11", "r²SCAN+rVV10": "2.9e10, 6.7e10, 1.8e11, 3.0e11", "RPBE": "4.7e11, 6.3e11, 8.8e11, 1.1e12", "fastest_over_slowest": "28, 15, 6.7, 4.4"}, "hopping along the step's foot": {"prefactor": "1.9e12, 1.9e12, 1.9e12, 1.9e12 (from vibrations of 2.0, 2.9 and 3.7 THz at the site, and 3.0 and 3.8 THz across the saddle)", "PBEsol": "2.3e7, 2.3e8, 3.0e9, 1.3e10", "r²SCAN+rVV10": "1.5e8, 9.7e8, 8.5e9, 2.8e10", "RPBE": "4.3e7, 3.7e8, 4.3e9, 1.7e10", "fastest_over_slowest": "6.2, 4.3, 2.8, 2.2"}, "descending by a hop": {"prefactor": "2.3e12, 2.3e12, 2.3e12, 2.3e12 (from vibrations of 2.4, 3.1 and 3.6 THz at the site, and 3.0 and 4.1 THz across the saddle)", "PBEsol": "7.1e-8, 5.9e-4, 1.7e1, 5.2e3", "r²SCAN+rVV10": "1.2e-6, 5.7e-3, 8.7e1, 1.8e4", "RPBE": "6.6e-4, 8.8e-1, 3.2e3, 3.0e5", "fastest_over_slowest": "9.4e3, 1.5e3, 1.8e2, 57"}, "descending by exchange": {"prefactor": "2.0e12, 2.0e12, 2.0e12, 2.0e12 (assumed to be that for hopping on the terrace, so these rates may be tenfold off or more)", "note": "The barrier is under 3 kT from 25 °C in PBEsol and r²SCAN+rVV10, and from 400 °C in RPBE. The motion is then no longer by separate hops, and the rate is only a scale.", "PBEsol": "7.9e11, 9.5e11, 1.2e12, 1.3e12", "r²SCAN+rVV10": "1.0e11, 1.8e11, 3.6e11, 5.3e11", "RPBE": "5.2e9, 1.7e10, 6.7e10, 1.4e11", "fastest_over_slowest": "1.5e2, 55, 17, 9.2"}}, "sites_and_saddles_in_PBEsol": {"terrace site": {"nearest_neighbours_A": "2 Zr at 2.84, 1 Zr at 3.14, 1 Zr at 3.20", "distance_beyond_the_edge's_row_A": -5.31, "height_over_the_edge's_row_A": 2.09, "most_displaced_atom_of_the_slab": "Zr, by 0.29 Å", "adatom's_Hirshfeld_moment_muB": 0.0, "change_in_the_work_function_eV": 0.06, "atoms_around_the_adatom_A": "Sb 0.00 0.00 0.00; Zr -1.82 0.33 -2.15; Zr 1.82 0.33 -2.15; Zr 0.00 2.88 -1.25; Zr 0.00 -2.22 -2.30; Zr 0.00 0.04 -4.54"}, "saddle on the terrace": {"energy_over_the_terrace_site_eV": 0.123, "nearest_neighbours_A": "1 Zr at 2.84, 1 Zr at 2.92, 1 Zr at 2.96", "distance_beyond_the_edge's_row_A": -3.85, "height_over_the_edge's_row_A": 2.31, "most_displaced_atom_of_the_slab": "Zr, by 0.13 Å", "adatom's_Hirshfeld_moment_muB": 0.0, "change_in_the_work_function_eV": 0.11, "adatom's_rough_share_of_the_motion_along_the_path": 0.67, "atoms_around_the_adatom_A": "Sb 0.00 0.00 0.00; Zr -0.15 -1.06 -2.63; Zr 1.46 1.75 -1.82; Zr -1.65 1.70 -1.78; Zr 3.03 -1.07 -2.45; Zr -3.32 -1.08 -2.46"}, "site at the brink": {"energy_over_the_terrace_site_eV": -0.066, "nearest_neighbours_A": "2 Zr at 2.87, 2 Zr at 3.03", "distance_beyond_the_edge's_row_A": -0.84, "height_over_the_edge's_row_A": 1.79, "most_displaced_atom_of_the_slab": "Zr, by 1.05 Å, with its neighbours 1 Zr at 2.84, 1 Sb at 2.87, 1 Zr at 2.93, 1 Zr at 2.95, 1 Zr at 3.17, 1 Zr at 3.32, 1 Zr at 3.41 Å", "adatom's_Hirshfeld_moment_muB": 0.0, "change_in_the_work_function_eV": 0.14, "atoms_around_the_adatom_A": "Sb 0.00 0.00 0.00; Zr -1.14 2.07 -1.63; Zr 1.19 -1.35 -2.24; Zr 2.39 1.19 -1.42; Zr -2.00 -1.12 -1.98; Zr 0.78 1.08 -3.94"}, "saddle of the descent by a hop": {"energy_over_the_terrace_site_eV": 1.088, "nearest_neighbours_A": "2 Zr at 2.78", "distance_beyond_the_edge's_row_A": 1.27, "height_over_the_edge's_row_A": 1.68, "most_displaced_atom_of_the_slab": "Zr, by 0.16 Å", "adatom's_Hirshfeld_moment_muB": 0.0, "change_in_the_work_function_eV": 0.31, "adatom's_rough_share_of_the_motion_along_the_path": 0.89, "atoms_around_the_adatom_A": "Sb 0.00 0.00 0.00; Zr 1.69 -0.86 -2.03; Zr -1.73 -0.85 -2.01; Zr -0.03 -3.35 -2.34; Zr 1.56 1.66 -3.76; Zr -1.61 1.65 -3.77"}, "saddle of the descent by exchange": {"energy_over_the_terrace_site_eV": -0.042, "nearest_neighbours_A": "1 Zr at 2.84, 1 Zr at 2.90, 1 Zr at 2.97, 1 Zr at 3.02, 1 Zr at 3.29", "distance_beyond_the_edge's_row_A": -0.49, "height_over_the_edge's_row_A": 1.13, "most_displaced_atom_of_the_slab": "Zr, by 1.83 Å, with its neighbours 1 Zr at 2.56 Å", "adatom's_Hirshfeld_moment_muB": 0.0, "change_in_the_work_function_eV": 0.03, "adatom's_rough_share_of_the_motion_along_the_path": 0.29, "atoms_around_the_adatom_A": "Sb 0.00 0.00 0.00; Zr -0.82 2.51 -1.05; Zr 1.36 -2.06 -1.52; Zr -1.82 -1.75 -1.57; Zr 2.84 0.57 -0.88; Zr 1.00 0.53 -3.09; Zr -3.49 0.70 -0.85; Zr -1.98 0.63 -3.39"}, "site at the step's foot": {"energy_over_the_terrace_site_eV": -0.663, "nearest_neighbours_A": "1 Zr at 2.98, 2 Zr at 2.99, 2 Zr at 3.09", "distance_beyond_the_edge's_row_A": 2.88, "height_over_the_edge's_row_A": 0.03, "most_displaced_atom_of_the_slab": "Zr, by 0.21 Å", "adatom's_Hirshfeld_moment_muB": 0.0, "change_in_the_work_function_eV": 0.09, "atoms_around_the_adatom_A": "Sb 0.00 0.00 0.00; Zr 0.00 2.37 -1.80; Zr -1.58 -0.30 -2.52; Zr 1.58 -0.30 -2.52; Zr 1.56 -2.59 -0.66; Zr -1.56 -2.59 -0.66"}, "saddle along the step's foot": {"energy_over_the_terrace_site_eV": -0.373, "nearest_neighbours_A": "1 Zr at 2.86, 1 Zr at 2.98, 2 Zr at 3.08", "distance_beyond_the_edge's_row_A": 3.31, "height_over_the_edge's_row_A": -0.21, "most_displaced_atom_of_the_slab": "Zr, by 0.36 Å", "adatom's_Hirshfeld_moment_muB": 0.0, "change_in_the_work_function_eV": 0.08, "adatom's_rough_share_of_the_motion_along_the_path": 0.74, "atoms_around_the_adatom_A": "Sb 0.00 0.00 0.00; Zr 0.00 -0.90 -2.71; Zr 0.00 -2.93 -0.57; Zr 1.60 1.97 -1.75; Zr -1.60 1.97 -1.75; Zr 3.12 -0.78 -2.26; Zr -3.12 -0.78 -2.26"}}, "clean_surface": {"work_function_eV": {"PBEsol": 3.89, "r²SCAN+rVV10": 3.81, "RPBE": 3.64}, "largest_Hirshfeld_moment_of_an_atom_muB": {"PBEsol": 0.0, "r²SCAN+rVV10": 1.02, "RPBE": 0.37}}, "free_atom": {"moment_muB": {"PBEsol": 3.0, "r²SCAN+rVV10": 3.0, "RPBE": 3.0}}, "notes_on_the_results": {"doubts": ["For the terrace site, saddle on the terrace and saddle of the descent by a hop, the program warned in RPBE that it couldn't confirm the electronic state as the lowest.", "The clean slab is magnetic in r²SCAN+rVV10 (up to 1.02 μB on an atom) and RPBE (up to 0.37 μB on an atom), but not in PBEsol. That magnetism may be an error of the functional, which its values then carry."]}, "run_times": ["r²SCAN+rVV10 relaxation of a bulk metal in the DFT code (2 atoms): 15 s on 8 vCPUs (AMD EPYC).", "r²SCAN+rVV10 relaxation of a clean slab (108 atoms): 445 s on one H100.", "PBEsol relaxation of a bulk metal in the DFT code (2 atoms): 10 s on 8 vCPUs (AMD EPYC).", "PBEsol relaxation of a clean slab, 2 runs (108 atoms): 20 to 35 s each on one H100.", "search for sites and paths on the learned potential PET-MAD-S v1.6.0 (109 atoms): 1,187 s on 8 vCPUs (AMD EPYC).", "PBEsol single points that steer the search in the DFT code, 7 runs (109 atoms): 15 to 26 s each on one H100.", "search for sites and paths on the learned potential PET-OMAD-S v1.0.0, corrected to the DFT points so far, 5 runs (109 atoms): 148 to 531 s each on 8 vCPUs (AMD EPYC, Intel Xeon).", "PBEsol points that settle a minimum, and its search for lower states, in the DFT code, 4 runs (109 atoms): 38 to 48 s each on one H100.", "PBEsol points that settle a saddle, and its search for lower states, in the DFT code, 7 runs (109 atoms): 47 to 57 s each on one H100.", "PBEsol single point of a clean slab, with the search for lower states, in the DFT code (108 atoms): 33 s on one H100.", "PBEsol states of a free atom in the DFT code (1 atoms): 12 s on 8 vCPUs (AMD EPYC).", "PBEsol single points for the adatom's vibrations in the DFT code, 6 runs (109 atoms): 24 to 27 s each on one H100.", "r²SCAN+rVV10 single point of a clean slab, with the search for lower states, in the DFT code (108 atoms): 83 s on one H100.", "r²SCAN+rVV10 states of a free atom in the DFT code (1 atoms): 40 s on 8 vCPUs (AMD EPYC).", "r²SCAN+rVV10 points that settle a minimum, and its search for lower states, in the DFT code, 4 runs (109 atoms): 105 to 123 s each on one H100.", "r²SCAN+rVV10 points that settle a saddle, and its search for lower states, in the DFT code, 7 runs (109 atoms): 114 to 177 s each on one H100.", "RPBE relaxation of a bulk metal in the DFT code (2 atoms): 9 s on 8 vCPUs (AMD EPYC).", "RPBE relaxation of a clean slab, 2 runs (108 atoms): 68 to 99 s each on one H100.", "RPBE single point of a clean slab, with the search for lower states, in the DFT code (108 atoms): 57 s on one H100.", "RPBE states of a free atom in the DFT code (1 atoms): 14 s on 8 vCPUs (AMD EPYC).", "RPBE points that settle a minimum, and its search for lower states, in the DFT code, 4 runs (109 atoms): 110 to 147 s each on one H100.", "RPBE points that settle a saddle, and its search for lower states, in the DFT code, 7 runs (109 atoms): 76 to 199 s each on one H100."]}